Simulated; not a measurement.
{"formula": "Sc4C3", "space_group": "I-43d", "property": "point defect", "of": {"defect": "Mg on Sc's site"}, "method": {"name": "DD-RSH-CAM supercell at one k-point, with the atoms held where r²SCAN left them after a search in PBEsol, and corrected for its size", "program": "VASP 6.6.1, with our DFT code for the band gap and the permittivities, and pydefect 0.10.1 for the correction", "known_error": "Four deep acceptors' levels were 0.4 to 1.2 eV deeper than measured."}, "notes": ["Charges from +1 to −1 were calculated, in a supercell of 56 atoms whose images lie 10.2 Å apart. There, at one mean-value k-point, away from Γ, VASP relaxed eight defect structures with PBEsol, and then, with r²SCAN, the best at each charge that the defect held. A relaxation stops, often at its first step in the second functional, once it is predicted to gain under 4 meV more in the first or 8 meV in the second, and that gain is counted. One that runs out of steps may have up to 50 meV left. The size correction (after Kumagai and Oba) uses a static permittivity of 52.", "Only the nearest neighbours are listed, so longer bonds may be left out.", "A shallow level's depth isn't the hybrid's own, since the model takes its mass and permittivity from the study in r²SCAN.", "The remaining notes are on the crystal's structure and ground state.", "In an intermetallic compound, boride, carbide or silicide of a transition metal, the gap in r²SCAN can be too wide as well as too narrow."], "caution": "Some of these results are doubtful; see the notes after them.", "values": {"host_band_gap_eV": 0.86, "stable_charges": [0, -1], "transition_levels": [{"charges": "0/-1", "above_valence_band_eV": 0.0, "below_conduction_band_eV": 0.86, "kind": "shallow acceptor"}]}, "structure": {"cell": {"a": 7.203}, "sites": [["Sc", "16c", 0.0491, 0.0491, 0.0491], ["C", "12a", 0.375, 0, 0.25]], "relaxed_in": "r²SCAN", "starting_structure": "a calculated one from the Materials Project"}, "ground_state": {"method": "r²SCAN", "program": "our DFT code", "energy_above_hull_meV_per_atom": 0, "magnetic_order": "none"}, "notes_on_the_results": {"notes": ["VASP then ran DD-RSH-CAM on two of the defect's structures and on the perfect cell, with the atoms held. Those are the states that were stable in r²SCAN or might become so, and the hybrid hasn't tested any other charge. The valence-band top is the perfect cell's highest level, moved by r²SCAN's step from its k-point to the true top, and the gap of 0.9 eV is DD-RSH-CAM's by our DFT code. DD-RSH-CAM's share of exact exchange falls from 100% at short range to 6% at long range, which is the inverse of the crystal's electronic permittivity, and is half way between at 0.3 Å.", "As the Fermi level rises through the gap, the defect's charge goes from 0 to −1. (0/−1) is shallow: no deeper state of its hole was found, and a hydrogen-like model with a calculated band mass of 0.27 free-electron masses binds it by under 0.01 eV. No positive state was found to be stable in the gap.", "Counting from the valence-band top, the study from r²SCAN's energies, in HSE06's gap of 1.0 eV, has (0/−1) shallow, under 0.01 eV from the valence-band top by a hydrogen-like model.", "At a charge of −1, it has 3 C at 2.27 Å, where Sc had 3 C at 2.25 Å.", "In DD-RSH-CAM some of the charge is in a band at a charge of 0, so that state is left out.", "These further numbers aren't settled. A state at a charge of 0 isn't counted, since some of the charge is in a band. If it is counted, then by DD-RSH-CAM's own states, at 0 and −1, (0/−1) lies 0.46 eV inside the valence band. The energy of so spread a hole depends on the cell. At its one k-point, the perfect crystal's highest filled level lies 0.66 eV below the valence-band top, and the hole gains up to 0.13 eV by exchange with itself."]}, "run_times": {"this_property": ["Our DFT code, r²SCAN DFPT permittivity and Born charges with their ground state (14 atoms, 6×6×6 k-mesh, 10×10×10 k-mesh for the density and further k-points of its own for the field's response): 34 s on 16 vCPUs (AMD EPYC).", "Our DFT code, RPA@r²SCAN dielectric matrix at one q-point with its ground state (14 atoms, 2×2×2 k-mesh, 780 empty bands, 150 eV screening cutoff): 13 s on 16 vCPUs (Intel Xeon).", "Our DFT code, DD-RSH-CAM single point (14 atoms, 5×5×5 k-mesh): 49 s on 16 vCPUs (Intel Xeon).", "Our DFT code, DD-RSH-CAM's screened stand-in single point with band energies (14 atoms, 5×5×5 k-mesh, bands at 2 k-points): 77 s on 16 vCPUs (AMD EPYC).", "Our DFT code, r²SCAN single point (14 atoms, 4×4×4 k-mesh): 8 s on 4 vCPUs (AMD EPYC).", "Our DFT code, HSE06 single point with band energies (14 atoms, 5×5×5 k-mesh, bands at 2 k-points): 63 s on 16 vCPUs (AMD EPYC).", "Our DFT code, r²SCAN single point with band energies (14 atoms, 5×5×5 k-mesh, bands at 4 k-points): 8 s on 4 vCPUs (AMD EPYC).", "Our DFT code, r²SCAN DFPT Γ-point phonons, permittivity and Born charges with their ground state (14 atoms, 6×6×6 k-mesh, 10×10×10 k-mesh for the density and further k-points of its own for the field's response): 57 s on 16 vCPUs (AMD EPYC).", "pydefect, finite-size charge corrections, 8 runs: 2 s each on 4 vCPUs, summing to 16 s.", "Its runs, timed or not, include those on the perfect crystal, and the semilocal search for the defect's structures."]}}